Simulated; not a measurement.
{"material": "amorphous Y₀.₇Hf₀.₃O₁.₂N₀.₃ on GaN", "family": "amorphous insulators on GaN and silicon carbide", "design": {"channel": "GaN", "host": "Y", "guest": "Hf", "share": 0.3, "nitrogen": 0.2}, "what": "one periodic stack of amorphous Y₀.₇Hf₀.₃O₁.₂N₀.₃ and GaN(0001), with two interfaces", "formula": "Ga120Hf13Y30H18N134O59", "method": "Quenched from the melt with the learned potential PET-MAD, and partly relaxed in r²SCAN with the channel's inner planes held. The barriers use this stack's line-up, HSE06 edges for the channel, and dielectric-dependent PBE0 edges for the vibrating glass. The channel is two mirrored halves, whose backs are capped with hydrogen and face each other across a gap.", "check_against_measurements": {"summary": "Barriers for holes were compared with 18 photoemission values from three groups, mostly of simple oxides on GaN. A change of insulator within one group's values was 0.63 eV off, against 1.03 eV for predicting no change, but among the metal oxides alone it was hardly better than predicting no change. Barriers for electrons failed the same check (1.6 eV off, no better than no change), and oxynitrides, the interface's own dipole and the other properties are unchecked.", "properties": {"barrier for holes": {"bar": "missed, with an error in a change of 0.63 eV, where 0.5 was allowed and predicting no change gives 1.03", "least_change_taken_as_resolved": "0.65 eV"}}, "failed": {"barrier for electrons": "an error in a change of 1.63 eV, against a bar of 0.50 and 1.60 for predicting no change"}}, "known_limit": "Against 12 measured cases on GaN and SiC, ten of this method's conduction edges were within about 0.8 eV, as often high as low. MgO's was about 3 eV too low, and that of an oxide of Al and Ti 1.5 eV too high. So a change in the barrier for electrons between insulators was no better than predicting none.", "caveats": ["By our own rule, a cell is partly crystallised if its cations' strongest Bragg peak is over half a perfect crystal's. Glassy ones have 0.15 to 0.4 of it, and some lie between.", "The hybrid's gaps of these glasses can miss those of real films by about 2 eV either way. Silica's is 9.9 eV against a measured 8.9 (Afanas'ev and Stesmans, 2000), and MgO's barriers on GaN are 2.3 eV for holes and 0.1 for electrons, against a measured 1.2 and 2.8 (Supardan and colleagues, 2019)."], "quench_ps": 13.8, "partly_crystallised": false, "strongest_bragg_peak_of_the_cations": 0.34, "barriers_ev": {"electrons": 1.441, "holes": -0.16}, "r2scan_gap_at_one_k_point_ev": 1.488, "largest_force_left_ev_angstrom": 0.235, "structure_from_learned_potential": {"lattice_angstrom": [[9.567, 5.524, 0.0], [-9.567, 5.524, 0.0], [0.0, 0.0, 47.173]], "sites_fractional": [["Ga", 0.0027, 0.5071, 0.5967], ["Ga", 0.1849, 0.8402, 0.5977], ["Ga", 0.0139, 0.996, 0.5938], ["Ga", 0.1605, 0.3295, 0.5934], ["Ga", 0.3372, 0.6674, 0.5975], ["Ga", 0.3411, 0.1788, 0.5946], ["Ga", 0.5045, 0.5029, 0.5959], ["Ga", 0.6686, 0.8453, 0.5935], ["Ga", 0.4961, 0.0042, 0.5839], ["Ga", 0.6699, 0.3387, 0.5946], ["Ga", 0.8339, 0.6714, 0.5988], ["Ga", 0.832, 0.1719, 0.5948], ["N", 0.1732, 0.6689, 0.5826], ["N", 0.3321, 0.0085, 0.5787], ["N", 0.1697, 0.1685, 0.5802], ["N", 0.3343, 0.5002, 0.5828], ["N", 0.4967, 0.8346, 0.5801], ["N", 0.5076, 0.3425, 0.5802], ["N", 0.6691, 0.675, 0.5826], ["N", 0.8439, 0.0065, 0.5825], ["N", 0.6674, 0.1697, 0.58], ["N", 0.8367, 0.5079, 0.5825], ["N", 0.0076, 0.8269, 0.5825], ["N", 0.9973, 0.3385, 0.5811], ["Ga", 0.1676, 0.6669, 0.5408], ["Ga", 0.3294, 0.0005, 0.5379], ["Ga", 0.167, 0.1668, 0.5393], ["Ga", 0.3338, 0.5002, 0.5405], ["Ga", 0.4989, 0.8303, 0.5383], ["Ga", 0.5008, 0.3346, 0.5395], ["Ga", 0.6676, 0.6667, 0.5405], ["Ga", 0.8358, 0.0014, 0.5401], ["Ga", 0.6695, 0.1699, 0.5381], ["Ga", 0.8348, 0.5023, 0.5407], ["Ga", 0.0006, 0.8308, 0.5406], ["Ga", 1.0, 0.335, 0.5398], ["N", 0.0, 0.5, 0.5262], ["N", 0.1667, 0.8333, 0.5262], ["N", 0.0, 0.0, 0.5262], ["N", 0.1667, 0.3333, 0.5262], ["N", 0.3333, 0.6667, 0.5262], ["N", 0.3333, 0.1667, 0.5262], ["N", 0.5, 0.5, 0.5262], ["N", 0.6667, 0.8333, 0.5262], ["N", 0.5, 0.0, 0.5262], ["N", 0.6667, 0.3333, 0.5262], ["N", 0.8333, 0.6667, 0.5262], ["N", 0.8333, 0.1667, 0.5262], ["Ga", 0.0, 0.5, 0.4847], ["Ga", 0.1667, 0.8333, 0.4847], ["Ga", 0.0, 0.0, 0.4847], ["Ga", 0.1667, 0.3333, 0.4847], ["Ga", 0.3333, 0.6667, 0.4847], ["Ga", 0.3333, 0.1667, 0.4847], ["Ga", 0.5, 0.5, 0.4847], ["Ga", 0.6667, 0.8333, 0.4847], ["Ga", 0.5, 0.0, 0.4847], ["Ga", 0.6667, 0.3333, 0.4847], ["Ga", 0.8333, 0.6667, 0.4847], ["Ga", 0.8333, 0.1667, 0.4847], ["N", 0.1667, 0.6667, 0.4711], ["N", 0.3333, 1.0, 0.4711], ["N", 0.1667, 0.1667, 0.4711], ["N", 0.3333, 0.5, 0.4711], ["N", 0.5, 0.8333, 0.4711], ["N", 0.5, 0.3333, 0.4711], ["N", 0.6667, 0.6667, 0.4711], ["N", 0.8333, 1.0, 0.4711], ["N", 0.6667, 0.1667, 0.4711], ["N", 0.8333, 0.5, 0.4711], ["N", 0.0, 0.8333, 0.4711], ["N", 1.0, 0.3333, 0.4711], ["Ga", 0.1667, 0.6667, 0.4296], ["Ga", 0.3333, 1.0, 0.4296], ["Ga", 0.1667, 0.1667, 0.4296], ["Ga", 0.3333, 0.5, 0.4296], ["Ga", 0.5, 0.8333, 0.4296], ["Ga", 0.5, 0.3333, 0.4296], ["Ga", 0.6667, 0.6667, 0.4296], ["Ga", 0.8333, 1.0, 0.4296], ["Ga", 0.6667, 0.1667, 0.4296], ["Ga", 0.8333, 0.5, 0.4296], ["Ga", 0.0, 0.8333, 0.4296], ["Ga", 1.0, 0.3333, 0.4296], ["N", 0.0, 0.5, 0.416], ["N", 0.1667, 0.8333, 0.416], ["N", 0.0, 0.0, 0.416], ["N", 0.1667, 0.3333, 0.416], ["N", 0.3333, 0.6667, 0.416], ["N", 0.3333, 0.1667, 0.416], ["N", 0.5, 0.5, 0.416], ["N", 0.6667, 0.8333, 0.416], ["N", 0.5, 0.0, 0.416], ["N", 0.6667, 0.3333, 0.416], ["N", 0.8333, 0.6667, 0.416], ["N", 0.8333, 0.1667, 0.416], ["Ga", 0.0, 0.5, 0.3746], ["Ga", 0.1667, 0.8333, 0.3746], ["Ga", 0.0, 0.0, 0.3746], ["Ga", 0.1667, 0.3333, 0.3746], ["Ga", 0.3333, 0.6667, 0.3746], ["Ga", 0.3333, 0.1667, 0.3746], ["Ga", 0.5, 0.5, 0.3746], ["Ga", 0.6667, 0.8333, 0.3746], ["Ga", 0.5, 0.0, 0.3746], ["Ga", 0.6667, 0.3333, 0.3746], ["Ga", 0.8333, 0.6667, 0.3746], ["Ga", 0.8333, 0.1667, 0.3746], ["N", 0.1667, 0.6667, 0.361], ["N", 0.3333, 1.0, 0.361], ["N", 0.1667, 0.1667, 0.361], ["N", 0.3333, 0.5, 0.361], ["N", 0.5, 0.8333, 0.361], ["N", 0.5, 0.3333, 0.361], ["N", 0.6667, 0.6667, 0.361], ["N", 0.8333, 1.0, 0.361], ["N", 0.6667, 0.1667, 0.361], ["N", 0.8333, 0.5, 0.361], ["N", 0.0, 0.8333, 0.361], ["N", 1.0, 0.3333, 0.361], ["H", 0.3333, 1.0, 0.3394], ["H", 0.1667, 0.1667, 0.3394], ["H", 0.3333, 0.5, 0.3394], ["H", 0.5, 0.8333, 0.3394], ["H", 0.6667, 0.6667, 0.3394], ["H", 0.6667, 0.1667, 0.3394], ["H", 0.8333, 0.5, 0.3394], ["H", 0.0, 0.8333, 0.3394], ["H", 1.0, 0.3333, 0.3394], ["Ga", 0.0007, 0.4987, 0.0074], ["Ga", 0.1605, 0.827, 0.0013], ["Ga", 0.0017, 0.9965, 0.0014], ["Ga", 0.1624, 0.3302, 0.9996], ["Ga", 0.3393, 0.664, 0.9968], ["Ga", 0.3328, 0.1643, 0.0071], ["Ga", 0.4898, 0.492, 0.999], ["Ga", 0.6729, 0.8356, 0.9996], ["Ga", 0.4942, 0.9903, 0.9947], ["Ga", 0.6635, 0.325, 0.9998], ["Ga", 0.8276, 0.6622, 0.9994], ["Ga", 0.8275, 0.1658, 0.0002], ["N", 0.1702, 0.6646, 0.0138], ["N", 0.3308, 0.9945, 0.0127], ["N", 0.1664, 0.1652, 0.0145], ["N", 0.3283, 0.4955, 0.0138], ["N", 0.5022, 0.8329, 0.0125], ["N", 0.5007, 0.3312, 0.0141], ["N", 0.6607, 0.6601, 0.0126], ["N", 0.8383, 0.0041, 0.0139], ["N", 0.6574, 0.1575, 0.0133], ["N", 0.8302, 0.4963, 0.0131], ["N", 0.9935, 0.826, 0.0145], ["N", 0.9952, 0.3295, 0.0145], ["Ga", 0.1697, 0.6676, 0.0556], ["Ga", 0.3345, 0.9981, 0.0552], ["Ga", 0.1655, 0.1669, 0.056], ["Ga", 0.3331, 0.5003, 0.0546], ["Ga", 0.5005, 0.8338, 0.0539], ["Ga", 0.5017, 0.3352, 0.0558], ["Ga", 0.6654, 0.6661, 0.0544], ["Ga", 0.8334, 0.0003, 0.0551], ["Ga", 0.6647, 0.1644, 0.0545], ["Ga", 0.8316, 0.4999, 0.0556], ["Ga", 0.9988, 0.8322, 0.0555], ["Ga", 0.9994, 0.331, 0.056], ["N", 0.0, 0.5, 0.0686], ["N", 0.1667, 0.8333, 0.0686], ["N", 0.0, 0.0, 0.0686], ["N", 0.1667, 0.3333, 0.0686], ["N", 0.3333, 0.6667, 0.0686], ["N", 0.3333, 0.1667, 0.0686], ["N", 0.5, 0.5, 0.0686], ["N", 0.6667, 0.8333, 0.0686], ["N", 0.5, 0.0, 0.0686], ["N", 0.6667, 0.3333, 0.0686], ["N", 0.8333, 0.6667, 0.0686], ["N", 0.8333, 0.1667, 0.0686], ["Ga", 0.0, 0.5, 0.1101], ["Ga", 0.1667, 0.8333, 0.1101], ["Ga", 0.0, 0.0, 0.1101], ["Ga", 0.1667, 0.3333, 0.1101], ["Ga", 0.3333, 0.6667, 0.1101], ["Ga", 0.3333, 0.1667, 0.1101], ["Ga", 0.5, 0.5, 0.1101], ["Ga", 0.6667, 0.8333, 0.1101], ["Ga", 0.5, 0.0, 0.1101], ["Ga", 0.6667, 0.3333, 0.1101], ["Ga", 0.8333, 0.6667, 0.1101], ["Ga", 0.8333, 0.1667, 0.1101], ["N", 0.1667, 0.6667, 0.1237], ["N", 0.3333, 1.0, 0.1237], ["N", 0.1667, 0.1667, 0.1237], ["N", 0.3333, 0.5, 0.1237], ["N", 0.5, 0.8333, 0.1237], ["N", 0.5, 0.3333, 0.1237], ["N", 0.6667, 0.6667, 0.1237], ["N", 0.8333, 1.0, 0.1237], ["N", 0.6667, 0.1667, 0.1237], ["N", 0.8333, 0.5, 0.1237], ["N", 0.0, 0.8333, 0.1237], ["N", 1.0, 0.3333, 0.1237], ["Ga", 0.1667, 0.6667, 0.1652], ["Ga", 0.3333, 1.0, 0.1652], ["Ga", 0.1667, 0.1667, 0.1652], ["Ga", 0.3333, 0.5, 0.1652], ["Ga", 0.5, 0.8333, 0.1652], ["Ga", 0.5, 0.3333, 0.1652], ["Ga", 0.6667, 0.6667, 0.1652], ["Ga", 0.8333, 1.0, 0.1652], ["Ga", 0.6667, 0.1667, 0.1652], ["Ga", 0.8333, 0.5, 0.1652], ["Ga", 0.0, 0.8333, 0.1652], ["Ga", 1.0, 0.3333, 0.1652], ["N", 0.0, 0.5, 0.1787], ["N", 0.1667, 0.8333, 0.1787], ["N", 0.0, 0.0, 0.1787], ["N", 0.1667, 0.3333, 0.1787], ["N", 0.3333, 0.6667, 0.1787], ["N", 0.3333, 0.1667, 0.1787], ["N", 0.5, 0.5, 0.1787], ["N", 0.6667, 0.8333, 0.1787], ["N", 0.5, 0.0, 0.1787], ["N", 0.6667, 0.3333, 0.1787], ["N", 0.8333, 0.6667, 0.1787], ["N", 0.8333, 0.1667, 0.1787], ["Ga", 0.0, 0.5, 0.2202], ["Ga", 0.1667, 0.8333, 0.2202], ["Ga", 0.0, 0.0, 0.2202], ["Ga", 0.1667, 0.3333, 0.2202], ["Ga", 0.3333, 0.6667, 0.2202], ["Ga", 0.3333, 0.1667, 0.2202], ["Ga", 0.5, 0.5, 0.2202], ["Ga", 0.6667, 0.8333, 0.2202], ["Ga", 0.5, 0.0, 0.2202], ["Ga", 0.6667, 0.3333, 0.2202], ["Ga", 0.8333, 0.6667, 0.2202], ["Ga", 0.8333, 0.1667, 0.2202], ["N", 0.1667, 0.6667, 0.2338], ["N", 0.3333, 1.0, 0.2338], ["N", 0.1667, 0.1667, 0.2338], ["N", 0.3333, 0.5, 0.2338], ["N", 0.5, 0.8333, 0.2338], ["N", 0.5, 0.3333, 0.2338], ["N", 0.6667, 0.6667, 0.2338], ["N", 0.8333, 1.0, 0.2338], ["N", 0.6667, 0.1667, 0.2338], ["N", 0.8333, 0.5, 0.2338], ["N", 0.0, 0.8333, 0.2338], ["N", 1.0, 0.3333, 0.2338], ["H", 0.3333, 1.0, 0.2554], ["H", 0.1667, 0.1667, 0.2554], ["H", 0.3333, 0.5, 0.2554], ["H", 0.5, 0.8333, 0.2554], ["H", 0.6667, 0.6667, 0.2554], ["H", 0.6667, 0.1667, 0.2554], ["H", 0.8333, 0.5, 0.2554], ["H", 0.0, 0.8333, 0.2554], ["H", 1.0, 0.3333, 0.2554], ["Y", 0.7429, 0.3631, 0.736], ["O", 0.1282, 0.3025, 0.6319], ["O", 0.3905, 0.1017, 0.8225], ["Y", 0.2243, 0.683, 0.7842], ["N", 0.1895, 0.4458, 0.7955], ["O", 0.8241, 0.652, 0.9592], ["O", 0.5639, 0.8892, 0.7853], ["O", 0.7603, 0.7111, 0.8458], ["Hf", 0.6452, 0.1461, 0.9366], ["O", 0.6084, 0.124, 0.7449], ["Y", 0.6421, 0.479, 0.936], ["N", 0.4796, 0.9806, 0.9539], ["Hf", 0.8418, 0.9227, 0.8218], ["O", 0.1315, 0.3095, 0.9622], ["Hf", 0.2438, 0.0312, 0.6557], ["O", 0.1332, 0.8007, 0.9631], ["Hf", 0.0608, 0.2587, 0.7755], ["O", 0.0126, 0.8938, 0.8263], ["O", 0.6126, 0.2654, 0.9048], ["Y", 0.9581, 0.1115, 0.6508], ["O", 0.8234, 0.9242, 0.6762], ["N", 0.1678, 0.2858, 0.7384], ["O", 0.0261, 0.9894, 0.9627], ["O", 0.9118, 0.8231, 0.7188], ["N", 0.3591, 0.1957, 0.6334], ["Y", 0.303, 0.4399, 0.657], ["Y", 0.2922, 0.1908, 0.7168], ["O", 0.2134, 0.2083, 0.7944], ["N", 0.339, 0.7483, 0.8248], ["O", 0.0857, 0.2545, 0.9097], ["O", 0.3888, 0.546, 0.8506], ["O", 0.1116, 0.0675, 0.6849], ["Y", 0.1939, 0.9889, 0.7908], ["Hf", 0.3751, 0.4058, 0.7658], ["Y", 0.6389, 0.7176, 0.6562], ["O", 0.4385, 0.8533, 0.6916], ["O", 0.5074, 0.0157, 0.8615], ["O", 0.9274, 0.9072, 0.909], ["Hf", 0.0757, 0.1948, 0.8717], ["O", 0.6856, 0.3372, 0.6328], ["Y", 0.4887, 0.9266, 0.6504], ["O", 0.3869, 0.3641, 0.6882], ["O", 0.8102, 0.6863, 0.6382], ["O", 0.1134, 0.7933, 0.6877], ["Y", 0.7078, 0.7145, 0.7415], ["Y", 0.9339, 0.0352, 0.7156], ["O", 0.9614, 0.5, 0.7118], ["Hf", 0.7793, 0.4162, 0.8725], ["Y", 0.5519, 0.2913, 0.798], ["Y", 0.8799, 0.3163, 0.8172], ["O", 0.5321, 0.5893, 0.9113], ["N", 0.8962, 0.101, 0.7989], ["Hf", 0.2825, 0.3692, 0.8253], ["Hf", 0.0561, 0.3832, 0.7166], ["O", 0.7488, 0.7681, 0.7911], ["N", 0.2715, 0.8771, 0.635], ["Y", 0.1779, 0.6684, 0.6641], ["Y", 0.4017, 0.6681, 0.7161], ["Hf", 0.4722, 0.9556, 0.8163], ["Y", 0.532, 0.3303, 0.6632], ["O", 0.463, 0.4507, 0.9609], ["Y", 0.2096, 0.5945, 0.8583], ["Y", 0.5181, 0.693, 0.8076], ["Y", 0.8582, 0.6428, 0.8012], ["Y", 0.5803, 0.5631, 0.8676], ["N", 0.6975, 0.0187, 0.9108], ["N", 0.9528, 0.5595, 0.8508], ["Y", 0.9497, 0.8219, 0.6714], ["O", 0.5899, 0.6687, 0.7003], ["O", 0.4699, 0.6138, 0.7579], ["O", 0.724, 0.8615, 0.9621], ["N", 0.9099, 0.2864, 0.7547], ["O", 0.2645, 0.226, 0.8605], ["O", 0.0999, 0.7982, 0.9073], ["Hf", 0.9846, 0.8197, 0.939], ["O", 0.6413, 0.8788, 0.6308], ["O", 0.7765, 0.5685, 0.8961], ["O", 0.778, 0.4212, 0.7985], ["O", 0.6638, 0.1475, 0.8062], ["O", 0.7533, 0.9416, 0.7418], ["O", 0.5106, 0.5084, 0.6358], ["O", 0.8142, 0.173, 0.6339], ["O", 0.6901, 0.3308, 0.6919], ["O", 0.0634, 0.7417, 0.7818], ["O", 0.3611, 0.6712, 0.6378], ["O", 0.659, 0.3182, 0.961], ["Y", 0.845, 0.3487, 0.6614], ["O", 0.6014, 0.3721, 0.8524], ["Y", 0.034, 0.7242, 0.7325], ["Y", 0.925, 0.0861, 0.9374], ["N", 0.4709, 0.4516, 0.8056], ["O", 0.8123, 0.1743, 0.9612], ["O", 0.2598, 0.7309, 0.7391], ["O", 0.0097, 0.5235, 0.6364], ["O", 0.9457, 0.2289, 0.6895], ["Y", 0.5689, 0.7952, 0.9322], ["Hf", 0.7, 0.0398, 0.8688], ["Hf", 0.7252, 0.0681, 0.7685], ["O", 0.0434, 0.9797, 0.6332], ["O", 0.6451, 0.8836, 0.8386], ["O", 0.2063, 0.9871, 0.7427], ["O", 0.2676, 0.6303, 0.9022], ["N", 0.2198, 0.5196, 0.6916], ["N", 0.3527, 0.6641, 0.9576], ["Y", 0.2726, 0.7874, 0.9326], ["O", 0.0998, 0.3542, 0.8498], ["N", 0.4776, 0.3111, 0.7532], ["Y", 0.3938, 0.9669, 0.7309], ["O", 0.8088, 0.5883, 0.752], ["Y", 0.289, 0.4671, 0.9336], ["Y", 0.4373, 0.1657, 0.8665], ["Y", 0.9543, 0.7607, 0.8701], ["O", 0.389, 0.0937, 0.6874], ["O", 0.8912, 0.0393, 0.8603], ["O", 0.8022, 0.2487, 0.8617], ["O", 0.3509, 0.931, 0.7816]]}, "structure_after_r2scan": {"lattice_angstrom": [[9.567, 5.524, 0.0], [-9.567, 5.524, 0.0], [0.0, 0.0, 47.173]], "sites_fractional": [["Ga", 0.0017, 0.5076, 0.5966], ["Ga", 0.1862, 0.8401, 0.5965], ["Ga", 0.0116, 0.9931, 0.5934], ["Ga", 0.1576, 0.328, 0.5928], ["Ga", 0.3362, 0.6609, 0.5968], ["Ga", 0.3389, 0.1792, 0.5947], ["Ga", 0.5033, 0.5013, 0.5963], ["Ga", 0.6612, 0.8469, 0.5943], ["Ga", 0.4817, 0.991, 0.5907], ["Ga", 0.6668, 0.333, 0.5951], ["Ga", 0.8293, 0.6711, 0.5988], ["Ga", 0.8278, 0.169, 0.5952], ["N", 0.1726, 0.6677, 0.5823], ["N", 0.3301, 0.0099, 0.5786], ["N", 0.1662, 0.1662, 0.5799], ["N", 0.3325, 0.4945, 0.5817], ["N", 0.4907, 0.8301, 0.5795], ["N", 0.5074, 0.3413, 0.5805], ["N", 0.6654, 0.6763, 0.5828], ["N", 0.8409, 0.004, 0.583], ["N", 0.6574, 0.159, 0.5815], ["N", 0.8329, 0.5053, 0.5829], ["N", 0.0054, 0.8238, 0.5823], ["N", 0.9929, 0.3368, 0.5811], ["Ga", 0.1677, 0.6668, 0.5407], ["Ga", 0.332, 0.0013, 0.5384], ["Ga", 0.167, 0.1666, 0.5393], ["Ga", 0.334, 0.4996, 0.5403], ["Ga", 0.4983, 0.8319, 0.5389], ["Ga", 0.5009, 0.3345, 0.5398], ["Ga", 0.6667, 0.6674, 0.5409], ["Ga", 0.835, 0.0009, 0.5405], ["Ga", 0.6658, 0.1665, 0.5397], ["Ga", 0.8338, 0.5018, 0.5411], ["Ga", 0.0004, 0.8304, 0.5407], ["Ga", 0.9991, 0.3347, 0.54], ["N", 0.0, 0.5, 0.5262], ["N", 0.1667, 0.8333, 0.5262], ["N", 0.0, 0.0, 0.5262], ["N", 0.1667, 0.3333, 0.5262], ["N", 0.3333, 0.6667, 0.5262], ["N", 0.3333, 0.1667, 0.5262], ["N", 0.5, 0.5, 0.5262], ["N", 0.6667, 0.8333, 0.5262], ["N", 0.5, 0.0, 0.5262], ["N", 0.6667, 0.3333, 0.5262], ["N", 0.8333, 0.6667, 0.5262], ["N", 0.8333, 0.1667, 0.5262], ["Ga", 0.0, 0.5, 0.4847], ["Ga", 0.1667, 0.8333, 0.4847], ["Ga", 0.0, 0.0, 0.4847], ["Ga", 0.1667, 0.3333, 0.4847], ["Ga", 0.3333, 0.6667, 0.4847], ["Ga", 0.3333, 0.1667, 0.4847], ["Ga", 0.5, 0.5, 0.4847], ["Ga", 0.6667, 0.8333, 0.4847], ["Ga", 0.5, 0.0, 0.4847], ["Ga", 0.6667, 0.3333, 0.4847], ["Ga", 0.8333, 0.6667, 0.4847], ["Ga", 0.8333, 0.1667, 0.4847], ["N", 0.1667, 0.6667, 0.4711], ["N", 0.3333, 1.0, 0.4711], ["N", 0.1667, 0.1667, 0.4711], ["N", 0.3333, 0.5, 0.4711], ["N", 0.5, 0.8333, 0.4711], ["N", 0.5, 0.3333, 0.4711], ["N", 0.6667, 0.6667, 0.4711], ["N", 0.8333, 1.0, 0.4711], ["N", 0.6667, 0.1667, 0.4711], ["N", 0.8333, 0.5, 0.4711], ["N", 0.0, 0.8333, 0.4711], ["N", 1.0, 0.3333, 0.4711], ["Ga", 0.1667, 0.6667, 0.4296], ["Ga", 0.3333, 1.0, 0.4296], ["Ga", 0.1667, 0.1667, 0.4296], ["Ga", 0.3333, 0.5, 0.4296], ["Ga", 0.5, 0.8333, 0.4296], ["Ga", 0.5, 0.3333, 0.4296], ["Ga", 0.6667, 0.6667, 0.4296], ["Ga", 0.8333, 1.0, 0.4296], ["Ga", 0.6667, 0.1667, 0.4296], ["Ga", 0.8333, 0.5, 0.4296], ["Ga", 0.0, 0.8333, 0.4296], ["Ga", 1.0, 0.3333, 0.4296], ["N", 0.0, 0.5, 0.416], ["N", 0.1667, 0.8333, 0.416], ["N", 0.0, 0.0, 0.416], ["N", 0.1667, 0.3333, 0.416], ["N", 0.3333, 0.6667, 0.416], ["N", 0.3333, 0.1667, 0.416], ["N", 0.5, 0.5, 0.416], ["N", 0.6667, 0.8333, 0.416], ["N", 0.5, 0.0, 0.416], ["N", 0.6667, 0.3333, 0.416], ["N", 0.8333, 0.6667, 0.416], ["N", 0.8333, 0.1667, 0.416], ["Ga", 0.0, 0.5, 0.3746], ["Ga", 0.1667, 0.8333, 0.3746], ["Ga", 0.0, 0.0, 0.3746], ["Ga", 0.1667, 0.3333, 0.3746], ["Ga", 0.3333, 0.6667, 0.3746], ["Ga", 0.3333, 0.1667, 0.3746], ["Ga", 0.5, 0.5, 0.3746], ["Ga", 0.6667, 0.8333, 0.3746], ["Ga", 0.5, 0.0, 0.3746], ["Ga", 0.6667, 0.3333, 0.3746], ["Ga", 0.8333, 0.6667, 0.3746], ["Ga", 0.8333, 0.1667, 0.3746], ["N", 0.1667, 0.6667, 0.361], ["N", 0.3333, 1.0, 0.361], ["N", 0.1667, 0.1667, 0.361], ["N", 0.3333, 0.5, 0.361], ["N", 0.5, 0.8333, 0.361], ["N", 0.5, 0.3333, 0.361], ["N", 0.6667, 0.6667, 0.361], ["N", 0.8333, 1.0, 0.361], ["N", 0.6667, 0.1667, 0.361], ["N", 0.8333, 0.5, 0.361], ["N", 0.0, 0.8333, 0.361], ["N", 1.0, 0.3333, 0.361], ["H", 0.3333, 1.0, 0.3394], ["H", 0.1667, 0.1667, 0.3394], ["H", 0.3333, 0.5, 0.3394], ["H", 0.5, 0.8333, 0.3394], ["H", 0.6667, 0.6667, 0.3394], ["H", 0.6667, 0.1667, 0.3394], ["H", 0.8333, 0.5, 0.3394], ["H", 0.0, 0.8333, 0.3394], ["H", 1.0, 0.3333, 0.3394], ["Ga", 0.0015, 0.5, 0.0068], ["Ga", 0.1619, 0.8299, 0.0], ["Ga", 0.0025, 0.9973, 0.0015], ["Ga", 0.1653, 0.3327, 0.9998], ["Ga", 0.3409, 0.6651, 0.9961], ["Ga", 0.334, 0.1656, 0.0065], ["Ga", 0.4928, 0.4936, 0.9983], ["Ga", 0.6737, 0.8354, 0.9995], ["Ga", 0.496, 0.991, 0.9944], ["Ga", 0.6651, 0.3265, 0.9992], ["Ga", 0.8309, 0.666, 0.9979], ["Ga", 0.8281, 0.1667, 0.0005], ["N", 0.171, 0.6671, 0.013], ["N", 0.3321, 0.9957, 0.0124], ["N", 0.1678, 0.1666, 0.0145], ["N", 0.3313, 0.4973, 0.0136], ["N", 0.5037, 0.8335, 0.0125], ["N", 0.5019, 0.332, 0.0139], ["N", 0.6639, 0.6609, 0.0125], ["N", 0.839, 0.0049, 0.0139], ["N", 0.6586, 0.1591, 0.0133], ["N", 0.8319, 0.4991, 0.0127], ["N", 0.9956, 0.8273, 0.0141], ["N", 0.9971, 0.3313, 0.0145], ["Ga", 0.1699, 0.6682, 0.0551], ["Ga", 0.3345, 0.9981, 0.0549], ["Ga", 0.1658, 0.1671, 0.0559], ["Ga", 0.3336, 0.5007, 0.0544], ["Ga", 0.5006, 0.8338, 0.0536], ["Ga", 0.5017, 0.3353, 0.0554], ["Ga", 0.666, 0.666, 0.0541], ["Ga", 0.8333, 0.0004, 0.055], ["Ga", 0.6644, 0.1645, 0.0543], ["Ga", 0.8315, 0.5004, 0.0551], ["Ga", 0.9988, 0.8318, 0.0551], ["Ga", 0.9995, 0.3314, 0.0558], ["N", 0.0, 0.5, 0.0686], ["N", 0.1667, 0.8333, 0.0686], ["N", 0.0, 0.0, 0.0686], ["N", 0.1667, 0.3333, 0.0686], ["N", 0.3333, 0.6667, 0.0686], ["N", 0.3333, 0.1667, 0.0686], ["N", 0.5, 0.5, 0.0686], ["N", 0.6667, 0.8333, 0.0686], ["N", 0.5, 0.0, 0.0686], ["N", 0.6667, 0.3333, 0.0686], ["N", 0.8333, 0.6667, 0.0686], ["N", 0.8333, 0.1667, 0.0686], ["Ga", 0.0, 0.5, 0.1101], ["Ga", 0.1667, 0.8333, 0.1101], ["Ga", 0.0, 0.0, 0.1101], ["Ga", 0.1667, 0.3333, 0.1101], ["Ga", 0.3333, 0.6667, 0.1101], ["Ga", 0.3333, 0.1667, 0.1101], ["Ga", 0.5, 0.5, 0.1101], ["Ga", 0.6667, 0.8333, 0.1101], ["Ga", 0.5, 0.0, 0.1101], ["Ga", 0.6667, 0.3333, 0.1101], ["Ga", 0.8333, 0.6667, 0.1101], ["Ga", 0.8333, 0.1667, 0.1101], ["N", 0.1667, 0.6667, 0.1237], ["N", 0.3333, 1.0, 0.1237], ["N", 0.1667, 0.1667, 0.1237], ["N", 0.3333, 0.5, 0.1237], ["N", 0.5, 0.8333, 0.1237], ["N", 0.5, 0.3333, 0.1237], ["N", 0.6667, 0.6667, 0.1237], ["N", 0.8333, 1.0, 0.1237], ["N", 0.6667, 0.1667, 0.1237], ["N", 0.8333, 0.5, 0.1237], ["N", 0.0, 0.8333, 0.1237], ["N", 1.0, 0.3333, 0.1237], ["Ga", 0.1667, 0.6667, 0.1652], ["Ga", 0.3333, 1.0, 0.1652], ["Ga", 0.1667, 0.1667, 0.1652], ["Ga", 0.3333, 0.5, 0.1652], ["Ga", 0.5, 0.8333, 0.1652], ["Ga", 0.5, 0.3333, 0.1652], ["Ga", 0.6667, 0.6667, 0.1652], ["Ga", 0.8333, 1.0, 0.1652], ["Ga", 0.6667, 0.1667, 0.1652], ["Ga", 0.8333, 0.5, 0.1652], ["Ga", 0.0, 0.8333, 0.1652], ["Ga", 1.0, 0.3333, 0.1652], ["N", 0.0, 0.5, 0.1787], ["N", 0.1667, 0.8333, 0.1787], ["N", 0.0, 0.0, 0.1787], ["N", 0.1667, 0.3333, 0.1787], ["N", 0.3333, 0.6667, 0.1787], ["N", 0.3333, 0.1667, 0.1787], ["N", 0.5, 0.5, 0.1787], ["N", 0.6667, 0.8333, 0.1787], ["N", 0.5, 0.0, 0.1787], ["N", 0.6667, 0.3333, 0.1787], ["N", 0.8333, 0.6667, 0.1787], ["N", 0.8333, 0.1667, 0.1787], ["Ga", 0.0, 0.5, 0.2202], ["Ga", 0.1667, 0.8333, 0.2202], ["Ga", 0.0, 0.0, 0.2202], ["Ga", 0.1667, 0.3333, 0.2202], ["Ga", 0.3333, 0.6667, 0.2202], ["Ga", 0.3333, 0.1667, 0.2202], ["Ga", 0.5, 0.5, 0.2202], ["Ga", 0.6667, 0.8333, 0.2202], ["Ga", 0.5, 0.0, 0.2202], ["Ga", 0.6667, 0.3333, 0.2202], ["Ga", 0.8333, 0.6667, 0.2202], ["Ga", 0.8333, 0.1667, 0.2202], ["N", 0.1667, 0.6667, 0.2338], ["N", 0.3333, 1.0, 0.2338], ["N", 0.1667, 0.1667, 0.2338], ["N", 0.3333, 0.5, 0.2338], ["N", 0.5, 0.8333, 0.2338], ["N", 0.5, 0.3333, 0.2338], ["N", 0.6667, 0.6667, 0.2338], ["N", 0.8333, 1.0, 0.2338], ["N", 0.6667, 0.1667, 0.2338], ["N", 0.8333, 0.5, 0.2338], ["N", 0.0, 0.8333, 0.2338], ["N", 1.0, 0.3333, 0.2338], ["H", 0.3333, 1.0, 0.2554], ["H", 0.1667, 0.1667, 0.2554], ["H", 0.3333, 0.5, 0.2554], ["H", 0.5, 0.8333, 0.2554], ["H", 0.6667, 0.6667, 0.2554], ["H", 0.6667, 0.1667, 0.2554], ["H", 0.8333, 0.5, 0.2554], ["H", 0.0, 0.8333, 0.2554], ["H", 1.0, 0.3333, 0.2554], ["Y", 0.7536, 0.3503, 0.7374], ["O", 0.1234, 0.2998, 0.6309], ["O", 0.3909, 0.086, 0.8223], ["Y", 0.1998, 0.6553, 0.7861], ["N", 0.1489, 0.4136, 0.7999], ["O", 0.8367, 0.6649, 0.9576], ["O", 0.5504, 0.8663, 0.787], ["O", 0.7841, 0.6849, 0.8427], ["Hf", 0.6508, 0.1442, 0.9364], ["O", 0.5992, 0.1225, 0.7552], ["Y", 0.6525, 0.4849, 0.9349], ["N", 0.4838, 0.9797, 0.9537], ["Hf", 0.8411, 0.898, 0.8233], ["O", 0.1369, 0.314, 0.9623], ["Hf", 0.2454, 0.0317, 0.6537], ["O", 0.1402, 0.8155, 0.9614], ["Hf", 0.0554, 0.2359, 0.7751], ["O", 0.0284, 0.9008, 0.83], ["O", 0.618, 0.2657, 0.9057], ["Y", 0.9638, 0.1097, 0.6507], ["O", 0.8113, 0.9222, 0.6748], ["N", 0.1819, 0.2901, 0.7388], ["O", 0.0314, 0.9966, 0.9633], ["O", 0.9053, 0.822, 0.7193], ["N", 0.3516, 0.2045, 0.6337], ["Y", 0.302, 0.4258, 0.6565], ["Y", 0.2824, 0.1717, 0.7162], ["O", 0.2116, 0.1944, 0.793], ["N", 0.3259, 0.7218, 0.8255], ["O", 0.1102, 0.2672, 0.9088], ["O", 0.386, 0.5203, 0.85], ["O", 0.1058, 0.0572, 0.6839], ["Y", 0.1831, 0.9724, 0.7922], ["Hf", 0.3784, 0.3826, 0.7658], ["Y", 0.6221, 0.7214, 0.6557], ["O", 0.4323, 0.8374, 0.6903], ["O", 0.4969, 0.9902, 0.8627], ["O", 0.9901, 0.9739, 0.9077], ["Hf", 0.0753, 0.1474, 0.8761], ["O", 0.6806, 0.3227, 0.6333], ["Y", 0.5169, 0.9807, 0.6573], ["O", 0.3825, 0.3483, 0.6888], ["O", 0.8034, 0.695, 0.6373], ["O", 0.0974, 0.7699, 0.6856], ["Y", 0.6982, 0.6999, 0.7409], ["Y", 0.9008, 0.0249, 0.7156], ["O", 0.9722, 0.4908, 0.7215], ["Hf", 0.7781, 0.402, 0.8743], ["Y", 0.5537, 0.2495, 0.7934], ["Y", 0.8932, 0.3012, 0.8217], ["O", 0.5447, 0.5947, 0.9102], ["N", 0.8935, 0.0669, 0.7972], ["Hf", 0.2726, 0.3374, 0.8267], ["Hf", 0.0629, 0.3725, 0.7166], ["O", 0.741, 0.7482, 0.7907], ["N", 0.3089, 0.8987, 0.632], ["Y", 0.2037, 0.6773, 0.6622], ["Y", 0.396, 0.655, 0.7171], ["Hf", 0.459, 0.9291, 0.8179], ["Y", 0.5379, 0.3323, 0.6647], ["O", 0.4715, 0.4562, 0.9603], ["Y", 0.2048, 0.5572, 0.8582], ["Y", 0.5088, 0.6686, 0.8064], ["Y", 0.8314, 0.6036, 0.7977], ["Y", 0.5929, 0.5677, 0.8656], ["N", 0.7009, 0.0164, 0.9109], ["N", 0.9568, 0.5257, 0.8503], ["Y", 0.9421, 0.8183, 0.672], ["O", 0.5822, 0.6565, 0.6991], ["O", 0.4668, 0.5924, 0.7578], ["O", 0.7241, 0.8554, 0.9624], ["N", 0.8972, 0.2285, 0.7492], ["O", 0.2653, 0.1982, 0.8607], ["O", 0.1012, 0.7968, 0.9061], ["Hf", 0.9978, 0.8362, 0.9367], ["O", 0.6175, 0.8853, 0.6308], ["O", 0.792, 0.5708, 0.8956], ["O", 0.7828, 0.387, 0.7936], ["O", 0.6674, 0.1141, 0.8122], ["O", 0.7162, 0.9156, 0.7401], ["O", 0.515, 0.5052, 0.6361], ["O", 0.8151, 0.1692, 0.6343], ["O", 0.7033, 0.3258, 0.6918], ["O", 0.0465, 0.7268, 0.7828], ["O", 0.3505, 0.6372, 0.6353], ["O", 0.6654, 0.3227, 0.9607], ["Y", 0.8561, 0.3509, 0.66], ["O", 0.6107, 0.3691, 0.853], ["Y", 0.0314, 0.7188, 0.7323], ["Y", 0.9587, 0.121, 0.9393], ["N", 0.4677, 0.4259, 0.8058], ["O", 0.8183, 0.1803, 0.9616], ["O", 0.2608, 0.7196, 0.7416], ["O", 0.0155, 0.5316, 0.6359], ["O", 0.95, 0.2276, 0.6878], ["Y", 0.574, 0.7977, 0.9321], ["Hf", 0.6947, 0.0204, 0.8684], ["Hf", 0.723, 0.0464, 0.7715], ["O", 0.0468, 0.9748, 0.6323], ["O", 0.6412, 0.8361, 0.8427], ["O", 0.2038, 0.9663, 0.7429], ["O", 0.267, 0.6213, 0.9021], ["N", 0.2173, 0.5142, 0.6902], ["N", 0.3512, 0.6631, 0.9571], ["Y", 0.2741, 0.7829, 0.9311], ["O", 0.0969, 0.3104, 0.8524], ["N", 0.4692, 0.2824, 0.7511], ["Y", 0.3923, 0.9521, 0.738], ["O", 0.7991, 0.5732, 0.7504], ["Y", 0.297, 0.4689, 0.9319], ["Y", 0.4452, 0.1576, 0.8652], ["Y", 0.9777, 0.7324, 0.8649], ["O", 0.3981, 0.0881, 0.684], ["O", 0.885, 0.0339, 0.8583], ["O", 0.7912, 0.2311, 0.8642], ["O", 0.336, 0.9083, 0.784]]}, "definitions": "The barrier for holes is the channel's valence edge less the insulator's, and that for electrons is the insulator's conduction edge less the channel's. By our own rule, the glass's valence edge passes over one filled level for every 20 anions, which in oxides usually puts it 0.2 to 0.7 eV under the highest, and with nitrogen can put it further. Its conduction edge passes over up to as many empty levels that are spread over fewer than ten atoms.", "run_times": ["r²SCAN and HSE06 on the channel's crystal (4 atoms): 11 s on 16 vCPUs (Intel Xeon).", "melt, quench and vibrations of the glass with PET-MAD, 6 runs (100 atoms): 1,545 to 2,049 s each on 4 vCPUs (AMD EPYC).", "r²SCAN relaxation of the glass in the DFT code, 6 runs (100 atoms): 131 to 316 s each on 16 vCPUs (AMD EPYC, Intel Xeon).", "levels of the glass in the DFT code, once with HSE06 and twice with dielectric-dependent PBE0, 6 runs (100 atoms): 417 to 570 s each on 16 vCPUs (Intel Xeon).", "melt and quench of the insulator on the channel with PET-MAD, 10 runs (284 atoms): 1,032 to 2,130 s each on 16 vCPUs (AMD EPYC, Intel Xeon).", "r²SCAN relaxation of the stack in the DFT code, 10 runs (374 atoms): 495 to 1,016 s each on 16 vCPUs (AMD EPYC, Intel Xeon)."]}